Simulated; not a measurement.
{"material": "amorphous SiO₂/largely crystalline HfO₂ with an oxide layer of 75% Ge and 25% Al", "family": "dipole layers between amorphous silica and largely crystalline hafnia", "design": {"dopant": "Ge", "codopant": "Al", "share": 25}, "added_cations_1e14_per_cm2": {"Al": 1.81, "Ge": 5.44}, "method": "Learned potentials made this structure. NEP89 quenched the two films, and PET-MAD relaxed them, and then, with every mass set to 25 u, melted the middle of the stack at 5000 K, held it at 3200 K for 4.5 ps, cooled it to 1400 K in 9 ps and then to 100 K, and relaxed it. r²SCAN at 500 eV (PAW, Γ point, dipole correction) then relaxed it for up to 12 steps, towards 0.12 eV/Å. Atoms tagged 0 stayed where the potentials put them, and those tagged 2 moved as one body. The undoped stacks' and crystalline oxides' values were calculated beforehand in the DFT code, with the same PAW files. A threshold shift is the vacuum step of a blank, which is the same stack with a layer of HfO₂, less this stack's.", "check_against_measurements": "This method missed its check: for six elements, differences between mean shifts were 0.32 V off, where 0.25 was allowed and predicting no change gives 0.44. That supports a large change's direction, and not its size. The other quantities are unchecked. Measured with Al alone, in other stacks: +40 mV for each 10¹⁴/cm² (Suarez-Segovia et al., IEEE Electron Device Letters), and +0.12 V for 0.56 nm of its oxide (Zheng et al., IEEE Transactions on Electron Devices, 2022). No measured shift was compared for Ge.", "limits": "There is no silicon channel, gate metal or fixed charge, and the layer was put at the interface by hand. The potentials have no explicit long-range electrostatics. PET-MAD's energies favour large dipoles more than r²SCAN's do, so it probably exaggerates differences between layers. The slab's free faces can set its gap. The melt's height is fixed by an assumed volume for each oxide, which the added thickness mostly repeats.", "note": "This is one small glass. Its step scatters from glass to glass by 0.6 to 1.2 V, depending on the layer, so only the mean of many is a prediction. A state's shares are as the DFT code divides it among the atoms, and another division would give other shares.", "zero_of_the_shifts": "The blank only adds HfO₂ to HfO₂, which should shift nothing, yet its vacuum step lies 0.26 ± 0.05 V from that of the stack with no layer, for an unknown cause. So the zero of these shifts is unsure by about that much, and those from the blank were mostly more negative than the measured ones.", "threshold_shift_of_all_cells_V": {"mean": 0.017, "standard_error": 0.077, "cells": 126, "mean_from_the_stack_with_no_layer": 0.277}, "r2SCAN": {"vacuum_step_hafnia_less_silica_eV": -2.318, "slab_gap_eV": 4.051, "highest_filled_state_shares": {"O": 0.95, "Si": 0.0, "Hf": 0.04, "Ge": 0.01, "Al": 0.0}, "lowest_empty_state_shares": {"O": 0.53, "Si": 0.01, "Hf": 0.19, "Ge": 0.24, "Al": 0.02}, "threshold_shift_V": 0.658, "largest_force_left_eV_per_angstrom": 0.048, "dopants": {"Al": {"effective_coordination_number": 4.74, "oxygen_bond_angstrom": 1.818, "share_of_its_oxygens_on_Si": 0.1, "share_of_its_oxygens_on_Hf": 0.7}, "Ge": {"effective_coordination_number": 4.21, "oxygen_bond_angstrom": 1.778, "share_of_its_oxygens_on_Si": 0.2, "share_of_its_oxygens_on_Hf": 0.6}}, "Si_O_Si_bridges": 45, "oxygens_on_one_Si": 6, "O_O_bonds": 0}, "structure_from_the_learned_potentials": {"cell_angstrom": [10.5, 10.5, 29.0], "elements": "O O O O O O Si O O O O Si O Si O O O O O O Si Si O O O Si O O Si Si O O Si O O O Si Si O O O Si O Si O Si O O O O O Si Si Si O O Si Si O Si O Si O Si O O O Si O O O Si O Hf Hf O O Hf O Hf Hf O O Hf O O Hf O O O O O Hf Hf Hf O O O O O O Hf O Hf O O O Hf O Hf O Hf Hf Hf O O Hf O O O O O O Hf O O O O O O O O Hf O O O Hf Hf O O Hf Hf O O Ge O O O O Ge O Ge Ge O Ge O Ge O O O Al O O O O Al O", "tags": "01110010100100101010101110010100001011001011010001100111001001001101110112221122112222222111111122212222122211122111112121111222112112212122211111111111111111111111111", "positions_angstrom": [[5.513, 0.102, 5.683], [9.774, 0.662, 9.985], [10.41, 6.464, 12.196], [6.024, 6.803, 10.623], [1.048, 9.253, 6.446], [4.401, 6.578, 8.571], [4.333, 3.504, 9.812], [0.268, 1.223, 5.642], [5.803, 1.079, 12.637], [9.171, 1.807, 7.628], [7.974, 6.078, 5.514], [4.432, 1.864, 12.36], [6.774, 4.021, 6.492], [9.333, 6.546, 8.255], [8.283, 0.525, 12.009], [2.059, 8.61, 8.76], [9.664, 8.851, 11.067], [5.366, 3.629, 8.574], [9.258, 6.593, 9.865], [2.837, 3.448, 9.133], [5.15, 7.653, 9.531], [8.251, 4.642, 6.292], [4.608, 4.712, 10.865], [8.039, 7.155, 12.303], [1.948, 9.446, 17.615], [6.03, 10.327, 8.697], [4.247, 4.987, 6.529], [6.413, 0.081, 10.236], [10.263, 1.562, 8.78], [2.55, 8.71, 10.279], [8.074, 7.434, 7.701], [4.642, 2.486, 6.274], [9.298, 1.867, 6.008], [9.106, 3.44, 5.57], [0.382, 0.393, 12.402], [2.879, 0.58, 6.182], [6.746, 0.083, 11.83], [1.427, 6.12, 11.806], [4.71, 0.629, 8.156], [7.489, 8.835, 5.587], [3.138, 0.929, 12.764], [4.408, 0.924, 6.566], [1.993, 7.491, 11.17], [1.832, 0.835, 11.811], [7.22, 0.104, 7.643], [5.602, 5.653, 11.734], [5.75, 8.758, 8.46], [9.016, 5.047, 7.681], [2.831, 7.26, 6.626], [1.665, 2.337, 11.24], [2.135, 10.188, 10.724], [1.318, 0.357, 6.562], [1.547, 7.996, 7.353], [1.514, 3.459, 10.088], [2.158, 5.651, 13.152], [1.412, 4.932, 10.715], [7.268, 7.373, 6.267], [4.265, 6.544, 6.949], [6.549, 9.168, 12.583], [5.257, 3.793, 6.961], [1.049, 0.831, 8.099], [7.623, 8.278, 13.4], [5.643, 7.14, 6.307], [7.098, 10.354, 6.031], [4.451, 2.193, 10.764], [4.148, 8.57, 10.407], [0.276, 7.023, 7.635], [9.66, 10.434, 11.42], [6.887, 0.744, 17.48], [0.202, 3.056, 9.258], [8.124, 0.929, 5.37], [9.329, 7.281, 11.332], [8.733, 2.13, 19.529], [0.351, 2.041, 23.2], [0.352, 7.296, 23.198], [5.604, 3.194, 23.621], [5.496, 2.004, 15.872], [3.579, 5.738, 19.289], [9.105, 8.446, 23.623], [9.102, 9.881, 22.094], [0.427, 9.01, 19.253], [0.362, 0.2, 15.258], [2.096, 8.443, 23.624], [7.351, 7.297, 23.203], [7.351, 0.792, 21.613], [3.851, 0.792, 21.611], [2.102, 4.63, 22.101], [5.602, 8.445, 23.63], [9.102, 6.003, 23.571], [4.614, 9.621, 16.412], [7.224, 5.863, 18.825], [9.004, 9.837, 19.954], [4.151, 2.643, 19.719], [8.168, 7.265, 16.494], [7.376, 0.521, 19.492], [4.373, 7.303, 18.441], [7.355, 3.518, 21.806], [3.852, 6.043, 21.616], [0.355, 6.034, 21.618], [6.108, 2.199, 19.618], [0.353, 3.509, 21.809], [3.851, 7.294, 23.202], [5.599, 0.754, 23.568], [2.1, 9.879, 22.093], [4.467, 3.123, 13.328], [0.352, 8.758, 21.8], [2.104, 6.001, 23.572], [5.603, 4.634, 22.097], [3.308, 7.263, 15.257], [2.135, 4.044, 16.803], [1.521, 7.389, 19.466], [5.601, 9.882, 22.099], [9.105, 4.632, 22.1], [7.367, 3.893, 19.244], [5.299, 4.542, 20.011], [9.318, 4.496, 20.0], [0.161, 2.619, 19.724], [6.071, 9.608, 19.985], [2.1, 3.191, 23.629], [1.93, 4.721, 20.062], [3.852, 3.517, 21.812], [0.38, 0.739, 18.384], [9.631, 5.959, 17.314], [0.292, 5.84, 19.112], [9.065, 9.047, 13.661], [9.1, 0.751, 23.567], [3.852, 8.765, 21.814], [0.351, 0.784, 21.615], [9.462, 7.415, 19.526], [2.067, 1.903, 16.795], [7.35, 6.044, 21.619], [7.876, 0.485, 15.145], [7.456, 7.642, 19.652], [9.102, 3.193, 23.626], [5.6, 6.003, 23.571], [7.544, 3.458, 17.292], [7.352, 2.048, 23.196], [3.378, 8.174, 16.996], [7.351, 8.765, 21.812], [2.1, 0.749, 23.565], [3.851, 2.044, 23.197], [9.478, 4.231, 16.239], [1.977, 9.966, 20.045], [5.924, 4.763, 15.124], [3.524, 5.954, 14.163], [0.703, 4.109, 15.44], [0.391, 3.782, 18.083], [6.866, 4.803, 12.414], [4.077, 0.984, 18.351], [9.283, 9.941, 15.126], [2.17, 2.052, 19.67], [0.467, 1.229, 16.642], [7.315, 4.686, 14.122], [4.8, 6.301, 13.003], [7.59, 1.966, 16.115], [9.472, 8.727, 16.399], [5.165, 0.616, 17.001], [2.149, 5.864, 17.668], [7.245, 8.315, 17.868], [7.121, 7.801, 14.847], [4.837, 3.428, 14.965], [3.766, 3.887, 18.194], [3.45, 4.509, 15.293], [8.081, 3.157, 14.729], [9.452, 2.118, 16.576], [2.298, 0.539, 18.611], [8.541, 5.625, 15.002]]}, "structure_after_r2SCAN": {"cell_angstrom": [10.5, 10.5, 29.0], "elements": "O O O O O O Si O O O O Si O Si O O O O O O Si Si O O O Si O O Si Si O O Si O O O Si Si O O O Si O Si O Si O O O O O Si Si Si O O Si Si O Si O Si O Si O O O Si O O O Si O Hf Hf O O Hf O Hf Hf O O Hf O O Hf O O O O O Hf Hf Hf O O O O O O Hf O Hf O O O Hf O Hf O Hf Hf Hf O O Hf O O O O O O Hf O O O O O O O O Hf O O O Hf Hf O O Hf Hf O O Ge O O O O Ge O Ge Ge O Ge O Ge O O O Al O O O O Al O", "tags": "01110010100100101010101110010100001011001011010001100111001001001101110112221122112222222111111122212222122211122111112121111222112112212122211111111111111111111111111", "positions_angstrom": [[5.513, 0.102, 5.683], [9.765, 0.657, 9.973], [10.346, 6.464, 12.186], [6.075, 6.838, 10.545], [1.048, 9.253, 6.446], [4.401, 6.578, 8.571], [4.327, 3.529, 9.798], [0.268, 1.223, 5.642], [5.808, 1.177, 12.638], [9.171, 1.807, 7.628], [7.974, 6.078, 5.514], [4.42, 1.933, 12.352], [6.774, 4.021, 6.492], [9.333, 6.546, 8.255], [8.276, 0.581, 12.0], [2.059, 8.61, 8.76], [9.606, 8.872, 11.088], [5.366, 3.629, 8.574], [9.227, 6.619, 9.867], [2.837, 3.448, 9.133], [5.137, 7.669, 9.508], [8.251, 4.642, 6.292], [4.566, 4.776, 10.812], [7.986, 7.212, 12.341], [1.938, 9.81, 17.398], [6.03, 10.327, 8.697], [4.247, 4.987, 6.529], [6.394, 0.11, 10.237], [10.263, 1.562, 8.78], [2.539, 8.744, 10.274], [8.074, 7.434, 7.701], [4.642, 2.486, 6.274], [9.298, 1.867, 6.008], [9.106, 3.44, 5.57], [0.391, 0.401, 12.37], [2.879, 0.58, 6.182], [6.732, 0.158, 11.827], [1.358, 6.163, 11.734], [4.71, 0.629, 8.156], [7.489, 8.835, 5.587], [3.135, 0.99, 12.762], [4.408, 0.924, 6.566], [1.892, 7.569, 11.16], [1.838, 0.878, 11.795], [7.22, 0.104, 7.643], [5.591, 5.715, 11.637], [5.75, 8.758, 8.46], [9.016, 5.047, 7.681], [2.831, 7.26, 6.626], [1.652, 2.388, 11.248], [2.18, 10.242, 10.706], [1.318, 0.357, 6.562], [1.547, 7.996, 7.353], [1.502, 3.486, 10.068], [2.156, 5.697, 13.039], [1.362, 4.984, 10.636], [7.268, 7.373, 6.267], [4.265, 6.544, 6.949], [6.516, 9.246, 12.58], [5.257, 3.793, 6.961], [1.049, 0.831, 8.099], [7.57, 8.361, 13.42], [5.643, 7.14, 6.307], [7.098, 10.354, 6.031], [4.455, 2.232, 10.756], [4.128, 8.538, 10.421], [0.276, 7.023, 7.635], [9.644, 10.46, 11.417], [6.886, 1.076, 17.308], [0.196, 3.056, 9.25], [8.124, 0.929, 5.37], [9.267, 7.306, 11.337], [8.738, 2.514, 19.381], [0.354, 2.467, 22.983], [0.355, 7.722, 22.981], [5.607, 3.62, 23.405], [5.532, 2.318, 15.715], [3.544, 6.137, 19.012], [9.108, 8.872, 23.406], [9.106, 10.307, 21.877], [0.458, 9.348, 19.006], [0.313, 0.34, 15.161], [2.1, 8.87, 23.407], [7.354, 7.724, 22.986], [7.354, 1.218, 21.397], [3.854, 1.218, 21.395], [2.105, 5.056, 21.884], [5.605, 8.872, 23.414], [9.105, 6.43, 23.355], [4.581, 9.998, 16.153], [7.3, 6.344, 18.442], [8.957, 10.151, 19.754], [4.163, 3.028, 19.527], [8.057, 7.425, 16.546], [7.385, 0.933, 19.287], [4.336, 7.646, 18.076], [7.358, 3.944, 21.59], [3.855, 6.469, 21.399], [0.358, 6.461, 21.402], [6.123, 2.62, 19.397], [0.356, 3.935, 21.592], [3.854, 7.72, 22.986], [5.602, 1.18, 23.351], [2.104, 10.305, 21.876], [4.406, 3.242, 13.252], [0.355, 9.185, 21.583], [2.108, 6.428, 23.356], [5.606, 5.061, 21.88], [3.23, 7.569, 14.985], [2.136, 4.27, 16.64], [1.582, 7.72, 19.194], [5.604, 10.308, 21.882], [9.108, 5.058, 21.884], [7.378, 4.327, 19.007], [5.34, 4.991, 19.783], [9.304, 4.907, 19.786], [0.175, 2.949, 19.559], [6.056, 10.045, 19.806], [2.103, 3.617, 23.413], [1.941, 5.086, 19.853], [3.855, 3.943, 21.595], [0.346, 1.04, 18.257], [9.672, 6.194, 17.11], [0.306, 6.174, 18.859], [9.017, 9.11, 13.679], [9.104, 1.177, 23.35], [3.856, 9.192, 21.597], [0.354, 1.211, 21.398], [9.505, 7.776, 19.252], [2.054, 2.105, 16.678], [7.354, 6.47, 21.402], [7.887, 0.685, 15.033], [7.512, 8.141, 19.493], [9.105, 3.62, 23.41], [5.603, 6.43, 23.354], [7.603, 3.77, 17.118], [7.355, 2.474, 22.979], [3.337, 8.556, 16.677], [7.354, 9.192, 21.595], [2.103, 1.175, 23.348], [3.854, 2.47, 22.98], [9.524, 4.473, 16.034], [1.996, 10.326, 19.832], [5.971, 5.009, 14.982], [3.495, 6.182, 14.001], [0.751, 4.285, 15.25], [0.394, 4.065, 17.902], [6.848, 4.858, 12.29], [4.107, 1.331, 18.18], [9.231, 10.059, 15.107], [2.187, 2.415, 19.459], [0.446, 1.428, 16.488], [7.354, 4.908, 13.975], [4.812, 6.437, 12.88], [7.626, 2.219, 15.926], [9.431, 8.907, 16.427], [5.17, 0.949, 16.819], [2.085, 6.117, 17.437], [7.222, 8.793, 17.75], [7.033, 7.938, 14.877], [4.856, 3.712, 14.818], [3.788, 4.243, 18.0], [3.49, 4.795, 15.189], [8.112, 3.369, 14.559], [9.463, 2.363, 16.418], [2.312, 0.913, 18.392], [8.565, 5.855, 14.847]]}, "run_times": ["melt and quench of 2 cells with the learned potential PET-MAD, 64 runs (167 atoms): 1,915 to 5,042 s each on 4 vCPUs (AMD EPYC, Intel Xeon).", "r²SCAN relaxation, 128 runs (167 atoms): 102 to 1,306 s each on 16 vCPUs (AMD EPYC, Intel Xeon).", "HSE06 single point, 4 runs (167 atoms): 376 to 426 s each on 16 vCPUs (AMD EPYC)."]}